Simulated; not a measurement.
{"material": "amorphous In₉₅Ga₅ oxide", "family": "amorphous oxide semiconductors", "design": {"base": "In", "second": "Ga", "second_percent": 5, "third": null, "third_percent": 0, "fourth": null, "fourth_percent": 0}, "nominal_atomic_percent": {"Ga": 2.0, "In": 38.0, "O": 60.0}, "method": "One cell of this glass, which learned potentials quenched from the melt and DFT then relaxed. One cell's values scatter about the glass's. Springs kept the hot anions from pairing. So fast a quench leaves more disorder than a real glass has, and the composition may really crystallise or unmix. VASP then calculated the cells in r²SCAN+rVV10 at one k-point, without spin. A cell counts as relaxed if no force is over 0.15 eV/Å. A learned potential proposes how the ions follow a strain or a field, and directions in which it slides are pinned. That can leave one cell's modulus a fifth too high. The moduli are Voigt's averages, an upper bound. Neighbours are counted within 1.32 times the cation's usual distance to its three nearest anions, and their means are over the cations. The mean bond length averages each kind of bond's median. The formation energy is from the elements' crystals and molecules, whose runs had their own cutoff and k-meshes, with no correction. The electrons' responses are plain r²SCAN's. ε∞ is from our DFT code, by perturbation theory on a 3×3×3 mesh, with the cells as VASP had relaxed them. The ions' part of κ is VASP's, with Born charges from a finite field at one k-point. The spectrum is VASP's, of independent electrons on a 3×3×3 mesh, with the empty bands raised by HSE06's shift. Tauc's line is fitted where α is 30,000 to 200,000 per cm, and no gap is given where it ends well below the cells' lowest transitions. The index is at 633 nm, from our DFT code's ε∞, with that spectrum's dispersion.", "check_against_measurements": {"summary": "Against measurements on dense films and bulk glasses of oxides and oxynitrides, this method's mean error, and its root-mean-square error in a change, were: density 1% low and 5% (45 cases); Young's modulus 18% low and 21% (29 cases); index 1% high and 3% (34 cases); dielectric constant κ 3% low and 37% (76 cases); Tauc gap 13% low and 23% (31 cases, and 1 with no value). Over amorphous materials of all sorts, they were 1% high and 2% for 50 bond lengths, and 1% high and 13% for 53 coordination numbers. No formation energy or thermal conductivity was compared. Those cases had ε∞ from VASP's finite field at one k-point, so the index and κ with our DFT code's ε∞ haven't been compared with measurements.", "properties": {"density": {"bar": "met", "least_change_taken_as_resolved": "12%"}, "Young's modulus": {"bar": "missed, with an error in a change of 21% (23% among films), against a bar of 11% and 64% for predicting no change", "least_change_taken_as_resolved": "26%"}, "refractive index": {"bar": "missed, with an error in a change of 4.1% among films, against a bar of 3.5% and 19% for predicting no change", "least_change_taken_as_resolved": "7%"}, "dielectric constant κ": {"bar": "missed, with an error in a change of 37% (45% among films), against a bar of 15% and 90% for predicting no change", "least_change_taken_as_resolved": "57%"}, "mean bond length": {"bar": "missed, with an error in a change of 2.7% among films, against a bar of 2% and 22% for predicting no change", "least_change_taken_as_resolved": "4%"}, "mean coordination number": {"bar": "missed, with an error in a change of 13% (15% among films), against a bar of 10% and 69% for predicting no change", "least_change_taken_as_resolved": "17%"}}}, "atoms_in_the_cell": {"Ga": 2, "In": 38, "O": 60}, "density_g_per_cm3": 6.753, "youngs_modulus_gpa": 110.165, "mean_coordination": 5.625, "mean_bond_length_angstrom": 2.155, "formation_energy_ev_per_atom": -1.773, "static_dielectric_constant": 15.394, "refractive_index": 2.209, "bulk_modulus_gpa": 109.987, "shear_modulus_gpa": 41.32, "electronic_dielectric_constant": 4.501, "hse06_gap_between_levels_at_gamma_ev": 1.983, "failures": [], "structure_from_the_learned_potential": {"cubic_cell_side_angstrom": 11.054, "positions_angstrom": {"Ga": [[2.937, 5.166, 3.143], [4.668, 0.754, 4.932]], "In": [[8.898, 7.254, 5.397], [3.933, 4.749, 0.242], [8.039, 10.326, 10.223], [0.875, 10.601, 5.585], [6.949, 6.262, 0.216], [2.754, 10.913, 8.043], [6.861, 4.13, 7.836], [0.297, 8.804, 10.714], [2.429, 10.868, 0.624], [10.206, 1.976, 7.653], [2.095, 2.373, 5.406], [0.803, 3.069, 2.393], [8.882, 6.909, 8.824], [8.787, 8.538, 1.617], [9.129, 2.503, 4.865], [5.475, 10.252, 1.44], [7.095, 1.178, 7.219], [9.37, 3.865, 10.21], [3.868, 8.092, 9.648], [7.327, 10.606, 3.974], [9.559, 5.502, 2.229], [9.137, 9.851, 7.401], [2.031, 2.971, 8.736], [3.413, 7.805, 1.701], [10.757, 0.9, 10.531], [3.575, 5.497, 7.438], [10.516, 0.136, 2.638], [8.107, 2.655, 1.842], [0.428, 5.192, 5.635], [0.585, 7.997, 3.084], [5.977, 4.191, 4.736], [2.981, 8.18, 5.292], [0.97, 5.792, 10.786], [5.892, 8.77, 7.244], [4.696, 2.388, 2.359], [6.146, 7.239, 3.851], [5.129, 1.64, 10.154], [0.652, 7.794, 7.582]], "O": [[4.903, 6.625, 0.154], [0.03, 4.389, 0.985], [2.491, 6.001, 1.204], [10.441, 6.403, 4.023], [10.664, 3.303, 6.025], [7.954, 8.129, 10.592], [2.957, 3.588, 1.961], [7.903, 7.934, 7.25], [8.584, 3.061, 8.418], [7.397, 5.822, 4.807], [4.97, 8.044, 5.529], [10.241, 8.55, 8.91], [6.547, 3.048, 3.039], [1.767, 9.419, 4.162], [7.223, 10.305, 8.193], [9.023, 0.76, 6.284], [10.351, 5.614, 9.605], [9.733, 3.52, 3.097], [2.426, 6.953, 3.557], [7.439, 5.478, 9.33], [1.733, 7.537, 9.647], [9.874, 10.181, 0.467], [0.799, 1.159, 1.355], [8.724, 1.044, 3.348], [5.019, 8.542, 2.674], [3.195, 1.437, 9.367], [10.494, 9.091, 6.084], [4.071, 0.901, 1.01], [4.158, 2.531, 4.502], [7.457, 10.043, 1.94], [8.213, 4.593, 0.802], [10.029, 9.315, 3.182], [4.758, 7.008, 8.209], [5.389, 0.379, 3.26], [9.546, 0.264, 8.944], [3.938, 9.321, 0.252], [5.833, 2.331, 8.35], [10.218, 6.381, 6.87], [5.262, 4.667, 6.655], [2.265, 3.85, 6.9], [3.136, 0.483, 5.881], [1.044, 1.075, 7.167], [2.003, 6.542, 6.416], [1.602, 4.177, 4.117], [7.342, 2.976, 5.902], [5.352, 3.302, 0.37], [2.709, 4.778, 9.569], [6.14, 0.009, 5.762], [0.608, 1.253, 4.167], [7.732, 6.813, 2.154], [4.447, 9.774, 8.479], [2.019, 9.259, 6.982], [7.617, 8.668, 4.558], [0.147, 2.687, 9.463], [1.577, 9.062, 1.408], [9.122, 1.997, 0.234], [1.311, 10.581, 9.944], [10.597, 7.246, 1.18], [4.742, 5.435, 3.482], [6.429, 0.275, 10.913]]}}, "structure_relaxed_by_dft": {"cubic_cell_side_angstrom": 11.033, "positions_angstrom": {"Ga": [[2.929, 5.153, 3.132], [4.67, 0.744, 4.936]], "In": [[8.898, 7.243, 5.395], [3.916, 4.728, 0.248], [8.028, 10.32, 10.223], [0.855, 10.585, 5.57], [6.928, 6.241, 0.227], [2.739, 10.89, 8.034], [6.833, 4.131, 7.812], [0.294, 8.779, 10.689], [2.429, 10.84, 0.626], [10.182, 1.974, 7.626], [2.106, 2.377, 5.387], [0.8, 3.051, 2.397], [8.853, 6.895, 8.805], [8.774, 8.511, 1.615], [9.094, 2.507, 4.841], [5.474, 10.236, 1.448], [7.089, 1.18, 7.225], [9.351, 3.852, 10.181], [3.864, 8.078, 9.626], [7.339, 10.585, 3.989], [9.548, 5.486, 2.229], [9.118, 9.828, 7.387], [2.017, 2.974, 8.711], [3.422, 7.777, 1.693], [10.756, 0.899, 10.5], [3.556, 5.502, 7.429], [10.491, 0.13, 2.61], [8.081, 2.643, 1.819], [0.429, 5.176, 5.635], [0.593, 7.982, 3.074], [5.96, 4.188, 4.729], [2.98, 8.18, 5.276], [0.962, 5.772, 10.762], [5.89, 8.767, 7.222], [4.694, 2.382, 2.36], [6.146, 7.232, 3.85], [5.105, 1.633, 10.137], [0.654, 7.771, 7.574]], "O": [[4.883, 6.609, 0.156], [0.039, 4.368, 0.98], [2.477, 5.98, 1.204], [10.435, 6.391, 4.018], [10.62, 3.301, 6.011], [7.934, 8.113, 10.578], [2.949, 3.56, 1.955], [7.888, 7.924, 7.238], [8.547, 3.043, 8.393], [7.391, 5.81, 4.823], [4.965, 8.039, 5.514], [10.217, 8.539, 8.892], [6.54, 3.06, 3.031], [1.765, 9.424, 4.143], [7.206, 10.292, 8.205], [9.008, 0.737, 6.248], [10.325, 5.603, 9.576], [9.712, 3.514, 3.084], [2.427, 6.949, 3.553], [7.404, 5.467, 9.31], [1.731, 7.51, 9.622], [9.864, 10.166, 0.477], [0.811, 1.154, 1.338], [8.712, 1.042, 3.325], [5.012, 8.533, 2.679], [3.173, 1.44, 9.358], [10.471, 9.053, 6.062], [4.064, 0.899, 1.016], [4.168, 2.538, 4.505], [7.453, 10.014, 1.951], [8.203, 4.584, 0.793], [10.009, 9.292, 3.19], [4.762, 7.0, 8.187], [5.402, 0.386, 3.263], [9.538, 0.267, 8.918], [3.944, 9.305, 0.253], [5.798, 2.334, 8.334], [10.197, 6.354, 6.871], [5.232, 4.67, 6.635], [2.233, 3.864, 6.877], [3.127, 0.477, 5.875], [1.036, 1.081, 7.147], [1.996, 6.539, 6.393], [1.595, 4.17, 4.113], [7.312, 2.954, 5.885], [5.353, 3.297, 0.371], [2.711, 4.772, 9.544], [6.133, 11.018, 5.781], [0.618, 1.265, 4.135], [7.714, 6.794, 2.166], [4.439, 9.765, 8.46], [2.005, 9.245, 6.968], [7.606, 8.652, 4.576], [0.135, 2.696, 9.441], [1.573, 9.038, 1.399], [9.115, 1.982, 0.225], [1.319, 10.55, 9.917], [10.579, 7.222, 1.167], [4.739, 5.435, 3.464], [6.434, 0.312, 10.922]]}}, "run_times": ["melt and quench on the learned potential PET-MAD-S 1.6, 6 runs (100 atoms): 2,863 to 5,903 s each on 16 vCPUs (AMD EPYC, Intel Xeon).", "r²SCAN response to a field in our DFT code, 4 runs (100 atoms): 28 to 34 s each on one H100."]}